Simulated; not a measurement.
{"formula": "RbLiY2O4", "space_group": "Cmcm", "property": "relaxed structure and formation energy", "method": {"name": "r²SCAN", "program": "dft", "known_error": "On oxides and halides in our tests, it missed measured formation enthalpies by 0.07 eV per atom and volumes by 1% on average. Its competing phases and elements may have used any of our builds. Put on one zero, their energies agreed within 0.13 meV per atom in nine of ten, but about one magnetic run in fifty ended in another state."}, "notes": ["A learned potential took the relaxation's first steps, and DFT finished it. No distortion of lower symmetry was looked for, except any that an order of spins or orbitals brings, so the crystal may be unstable against one.", "The hull is built from a list of measured and predicted phases of these elements, in the same method. Most of those were relaxed by a learned potential and then loosely by DFT, which in a few left the potential's cell as it was.", "In our tests the cohesive energies of 22 transition metals missed by 0.4 eV per atom on average, and a compound carries its elements' errors in proportion.", "A label such as O1 counts that element's sites, in the structure's order.", "The formation energy is relative to bcc Rb, bcc Li, hcp Y (ferromagnetic in r²SCAN, unlike the real metal; the moments lower that metal by about 40 meV per Y atom) and O₂ molecules.", "Our list of phases has no other structure of this formula, so none was compared.", "The gap in r²SCAN is typically 20 to 30% too narrow, by our tests."], "values": {"formation_energy_eV_per_atom": -3.072, "energy_above_hull_meV_per_atom": 0, "cohesive_energy_eV_per_atom": 5.81, "band_gap_eV": 4.15, "gap_is_direct": false, "least_direct_gap_eV": 4.18, "density_g_per_cm3": 4.76, "volume_Å3_per_atom": 14.56, "magnetic_order": "none", "dimensions_of_bonding": 3, "is_polar": false, "nearest_neighbours_Å": {"Li–O": 1.92, "Y–O": 2.24, "Rb–O": 2.91}, "neighbours": {"Rb": "8 O (2 at 2.91, 4 at 3.01 and 2 at 3.12 Å) and 2 Li at 3.08 Å [1 more O at 3.47 Å]", "Li": "4 O (2 at 1.92 and 2 at 1.96 Å) [LiO₄, with angles of 101, 123 and 130°]", "Y": "6 O at 2.24 to 2.43 Å [YO₆ octahedron, angles 80 to 101°]", "O1": "4 Y at 2.43 Å and 2 Rb at 3.12 Å", "O2": "2 Li at 1.96 Å (123° apart), 2 Y at 2.25 Å and 2 Rb at 2.91 Å", "O3": "1 Li at 1.92 Å, 3 Y (2 at 2.24 and 1 at 2.27 Å) and 2 Rb at 3.01 Å"}, "shortest_distances_of_other_pairs_Å": {"Li–Y": 2.87, "Y–Y": 3.41, "Rb–Rb": 3.45, "Li–Li": 3.45, "Rb–Y": 3.8}, "lowest_mixture_of_other_formulas": [{"formula": "LiYO2", "space_group": "Pnma", "share_of_atoms": 0.5, "formation_energy_eV_per_atom": -3.174, "structure_is_by_analogy": true}, {"formula": "RbYO2", "space_group": "R-3m", "share_of_atoms": 0.5, "formation_energy_eV_per_atom": -2.955, "structure_is_from": "the Materials Project"}], "energy_above_that_mixture_meV_per_atom": -8}, "structure": {"cell": {"a": 3.454, "b": 11.624, "c": 11.605}, "sites": [["Rb", "4c", 0, 0.0996, 0.25], ["Li", "4c", 0, 0.8186, 0.25], ["Y", "8f", 0, 0.3653, 0.0586], ["O", "4a", 0, 0, 0], ["O", "4c", 0, 0.3986, 0.25], ["O", "8f", 0, 0.2506, 0.5999]], "relaxed_in": "r²SCAN", "before_relaxation": {"source": "a calculated one from the Alexandria database", "space_group": "Cmcm", "cell": {"a": 3.49, "b": 11.745, "c": 11.73}, "sites": [["Rb", "4c", 0, 0.0989, 0.25], ["Li", "4c", 0, 0.8191, 0.25], ["Y", "8f", 0, 0.3651, 0.0586], ["O", "4a", 0, 0, 0], ["O", "4c", 0, 0.3991, 0.25], ["O", "8f", 0, 0.2505, 0.5995]]}}, "notes_on_the_results": {"notes": ["Through its 4 O, Li shares edges with 4 Y, and corners with 2 Li (Li–O–Li 123°) and 2 Y. Through its 6 O, Y shares edges with 2 Li and 5 Y, and corners with 1 Li and 3 Y (Y–O–Y 160 to 180°). That count leaves out Rb.", "The relaxed crystal is itself among the listed phases, one from Alexandria.", "No moments survive from a start with parallel spins.", "The band gap is indirect, from a point near k = (0, 1, 0.27) to the zone-boundary point k = (0, 1, 0). At their nearest, the two edges' k-points lie 0.15 Å⁻¹ apart. The least direct gap lies at a point near k = (0, 1, 0.16). Here k is in the reciprocal axes of the conventional cell."]}, "run_times": {"relaxation_and_ground_state": ["The learned potential PET-MAD, first guess at the structure, which DFT may not use (16 atoms): 10 s on 4 vCPUs (Intel Xeon).", "r²SCAN single point, 2 runs (16 atoms): 21 s (192 k-points) and 31 s (48 k-points, spin-polarised) on 4 vCPUs (Intel Xeon).", "r²SCAN relaxation (16 atoms, 48 k-points, 5 steps): 14 s on 4 vCPUs (Intel Xeon).", "r²SCAN single point with band energies (16 atoms, 48 k-points, bands at 71 k-points): 6 s on 16 vCPUs (AMD EPYC).", "r²SCAN single point with band energies, 2 runs (16 atoms, 48 k-points): 10 s (bands at 8 k-points) and 11 s (bands at 12 k-points) on 4 vCPUs (Intel Xeon).", "Together these used 8.1 vCPU-minutes."]}}